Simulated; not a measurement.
{"material": "amorphous Sb₅S₄₈Te₄₇", "nominal_atomic_percent": {"S": 48.0, "Sb": 5.0, "Te": 47.0}, "how_its_cells_were_made": "A learned potential (a NEP) cooled 6 melts of about 99 atoms (starting temperature 1200 K) at 0.7 K/ps, under 0.3 GPa, and another, PET-MAD, annealed them. VASP, in r²SCAN+rVV10 without spin, then relaxed each glass's atoms and volume at 0 K. The melts were cooled under a load, which was chosen to bring six trial glasses near their measured densities. So fast a quench leaves more disorder than a real glass has, and the composition may really crystallise or unmix.", "cell": "Number 6 of 6. One cell's values scatter about the glass's.", "atoms_in_the_cell": {"S": 48, "Sb": 6, "Te": 47}, "structure": {"method": "A learned potential's quench, last relaxed in r²SCAN+rVV10 by our DFT code.", "cubic_cell_side_angstrom": 14.648, "positions_angstrom": {"S": [[11.79, 5.7, 10.02], [0.64, 10.0, 1.64], [11.92, 7.78, 5.18], [5.52, 9.44, 0.56], [2.58, 0.53, 1.85], [11.87, 5.6, 14.2], [11.6, 10.52, 13.21], [1.99, 3.61, 0.0], [14.56, 9.43, 14.5], [13.46, 12.7, 4.82], [14.62, 0.77, 13.69], [7.74, 14.05, 13.95], [4.24, 11.46, 12.22], [1.21, 1.3, 12.09], [14.15, 13.87, 1.66], [14.53, 0.53, 8.83], [10.12, 4.57, 9.64], [1.05, 8.24, 5.29], [1.79, 14.24, 11.35], [1.54, 6.75, 1.89], [10.51, 4.45, 13.22], [11.17, 13.85, 14.42], [9.83, 9.46, 10.84], [8.92, 3.92, 2.81], [13.89, 9.4, 3.02], [1.41, 1.18, 7.66], [10.42, 10.4, 9.12], [1.01, 12.17, 9.06], [6.33, 12.9, 0.14], [7.97, 2.87, 11.28], [4.78, 9.51, 5.24], [1.84, 6.96, 6.61], [14.17, 4.22, 12.45], [0.37, 3.05, 3.32], [9.77, 10.87, 12.34], [5.63, 1.56, 1.37], [3.26, 7.9, 10.69], [6.24, 7.7, 12.25], [7.14, 9.14, 8.39], [2.31, 12.18, 3.71], [9.76, 13.44, 7.46], [14.28, 7.74, 11.71], [4.98, 3.98, 13.05], [9.14, 11.25, 1.5], [13.54, 8.06, 8.24], [7.37, 14.47, 9.62], [3.68, 8.83, 0.04], [4.68, 12.07, 10.3]], "Sb": [[14.23, 3.08, 14.59], [3.97, 6.96, 12.96], [2.59, 2.99, 2.28], [0.97, 14.25, 3.66], [7.55, 5.87, 13.31], [13.47, 9.39, 6.16]], "Te": [[12.2, 13.11, 2.88], [12.81, 11.23, 9.31], [12.06, 13.54, 10.6], [1.11, 4.63, 5.11], [14.45, 6.73, 3.46], [3.1, 3.57, 10.24], [5.13, 14.53, 3.15], [1.35, 9.26, 11.15], [10.94, 2.59, 8.29], [3.56, 1.1, 8.83], [11.64, 6.66, 7.62], [5.63, 5.27, 0.66], [6.53, 3.45, 8.18], [5.85, 1.97, 12.13], [0.55, 7.03, 14.01], [1.51, 10.01, 8.29], [11.09, 4.45, 4.37], [12.84, 3.95, 6.75], [0.77, 4.29, 9.1], [10.93, 2.01, 13.89], [9.58, 1.09, 11.55], [4.13, 13.33, 13.74], [4.16, 7.65, 3.79], [6.31, 5.6, 9.89], [5.96, 4.83, 4.33], [11.22, 10.35, 2.38], [13.84, 2.45, 10.55], [7.87, 14.42, 3.89], [12.84, 1.06, 6.19], [11.17, 1.66, 4.04], [7.08, 12.12, 10.02], [4.45, 4.29, 6.57], [8.89, 8.03, 14.57], [8.12, 10.34, 5.45], [10.69, 6.61, 1.46], [8.3, 6.99, 8.59], [7.32, 11.52, 3.11], [7.9, 2.76, 4.67], [6.48, 7.81, 2.21], [10.38, 11.9, 5.68], [1.91, 12.24, 6.16], [7.58, 14.51, 7.05], [7.94, 1.55, 0.73], [4.39, 1.0, 5.97], [4.61, 12.91, 6.73], [12.79, 12.69, 13.2], [4.87, 8.96, 7.6]]}}, "density": {"method": "The volume that VASP's r²SCAN+rVV10 gave after the learned potential's quench.", "known_error": "It was about 4% under the measured density in 32 chalcogenide glasses and films.", "g_per_cm3": 4.37}, "thermal_conductivity": {"method": "Calculated by the harmonic theory of Allen and Feldman, in r²SCAN+rVV10 without spin, by our plane-wave PAW DFT code. That relaxed the cell's atoms again at its volume, to 0.003 eV/Å, and found its force constants by perturbation theory, at 300 eV and Γ. They were interpolated to 4×4×4 wavevectors, with the long-ranged forces of the Born charges. A mode's diffusivity sums its couplings to the others by the heat flux, and we gave that sum's delta function a Gaussian's standard deviation of 0.38 meV, which is four spacings of the lower half of the modes. The modes have Bose–Einstein statistics, and the structure is frozen at every temperature. Anharmonicity, the long free paths of sound waves, any electrons' heat and a film's interfaces are left out.", "known_error": "It usually reads low, and it failed its check on changes. For about 35 chalcogenide glasses and films at room temperature, it gave a median of about 0.75 of the measured value, and 0.6 to 1.15 for eight in ten. Most bulk selenides read about 0.7, as did Ge₂Sb₂Te₅, the best-measured film, while one laboratory's films and two Te-rich glasses mostly read high. It followed the changes among bulk Ge–Ga–Se glasses, but among like tellurides it did worse than assuming none. Other temperatures are unchecked, and many such glasses soften or crystallise below 600 K.", "cautions": ["Some of these results are doubtful; see the notes after them."], "at_300_k_w_per_m_k": 0.135, "along_x_y_and_z_at_300_k_w_per_m_k": [0.132, 0.126, 0.149], "by_temperature_w_per_m_k": {"100 K": 0.124, "150 K": 0.131, "200 K": 0.133, "250 K": 0.135, "300 K": 0.135, "400 K": 0.136, "500 K": 0.137, "600 K": 0.137}, "notes_on_the_results": {"cautions": ["In this cell, some interpolated modes away from Γ are imaginary, and are left out."]}}, "dielectric_response": {"method": "Perturbation theory in r²SCAN+rVV10 by our DFT code, on one shifted k-point, with the ions' part from the harmonic modes at Γ. One soft mode can dominate that part in a cell.", "known_error": "These weren't checked against measurements, and defect levels in a quenched cell's gap can inflate them. In 99 chalcogenide cells the electronic constant was a median 6% above that of a method in VASP, and the static one 9%. In this cell, the program warned that the k-points may be too few for this response.", "electronic_dielectric_constant": 11.7, "static_dielectric_constant": 25.5, "mean_born_charges_e": {"S": -1.26, "Sb": 3.1, "Te": 0.89}}, "run_times": ["r²SCAN+rVV10 relaxation, perturbation theory with a field and Allen–Feldman sums in our DFT code (101 atoms): 901 s on 16 vCPUs (AMD EPYC)."]}